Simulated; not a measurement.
{"formula": "Ba4Rh2In3", "space_group": "C2/m", "property": "electric field gradients and quadrupole couplings", "method": {"name": "r²SCAN", "program": "dft", "known_error": "These runs use the DFT code's usual PAW data, as the ground state did."}, "notes": ["The gradients are for atoms at rest. Vzz is the tensor's principal value of largest size. A coupling is the size of eQVzz/h, for the isotope's tabulated quadrupole moment Q (Stone, IAEA, INDC(NDS)-0833, 2021). A site's number counts its element's sites in the structure's order.", "Spin–orbit coupling is left out, which can move the gradients at and beside In. In our tests it moved some heavy elements' by next to nothing, and Bi's in Bi₂Se₃ by over half."], "caution": "Some of these results are doubtful; see the notes after them.", "structure": {"cell": {"a": 18.195, "b": 4.273, "c": 8.428, "beta": 113.65}, "sites": [["Ba", "4i", 0.2225, 0, 0.1798], ["Ba", "4i", 0.4253, 0, 0.6159], ["Rh", "4i", 0.42, 0, 0.0604], ["In", "2a", 0, 0, 0], ["In", "4i", 0.0993, 0, 0.7502]], "relaxed_in": "r²SCAN", "starting_structure": "a calculated one from the Alexandria database"}, "values": {"sites": {"Ba1": {"Vzz_1e21_V_per_m2": -8.63, "asymmetry": 0.56, "isotope": "137Ba", "quadrupole_coupling_size_MHz": 49.3, "highest_NQR_line_MHz": 25.9}, "Ba2": {"Vzz_1e21_V_per_m2": -7.1, "asymmetry": 0.78, "isotope": "137Ba", "quadrupole_coupling_size_MHz": 40.5, "highest_NQR_line_MHz": 22.2}, "Rh": {"Vzz_1e21_V_per_m2": 9.52, "asymmetry": 0.61}, "In1": {"Vzz_1e21_V_per_m2": 16.5, "asymmetry": 0.47, "Vzz_axis": "at 81° to its shortest bond (to Rh)", "isotope": "115In", "quadrupole_coupling_size_MHz": 308, "highest_NQR_line_MHz": 50.4}, "In2": {"Vzz_1e21_V_per_m2": 9.26, "asymmetry": 0.39, "Vzz_axis": "at 89° to its shortest bond (to Rh)", "isotope": "115In", "quadrupole_coupling_size_MHz": 173, "highest_NQR_line_MHz": 28.5}}}, "ground_state": {"method": "r²SCAN", "program": "dft", "energy_above_hull_meV_per_atom": 23, "magnetic_order": "ferromagnetic", "kind_of_order_is_decided_in_this_method": false}, "notes_on_the_results": {"notes": ["By Löwdin's projections in the DFT code, In1's p orbital along the axis of Vzz holds 0.64 electrons, and the two across it 0.74 each on average; In2's p orbital along the axis of Vzz holds 0.65 electrons, and the two across it 0.71 each on average. These counts move charge from anions to cations, so they compare only between sites with like neighbours, and to about 0.03 electron. In our tests an imbalance of under 0.2 electron followed the gradient poorly.", "At Ba1, Ba2 and Rh, a coarser mesh of k-points may change the gradient by up to a quarter, or by 0.04 × 10²¹ V/m² where it is small.", "The remaining notes are on the crystal's structure and ground state.", "The magnetic order is undecided, since no order with opposed spins was tried. DFT often gives a metal weak moments that the real one lacks, so this one's may not be real."]}, "run_times": {"this_property": ["r²SCAN single point with electric field gradients (9 atoms, 1,440 k-points, spin-polarised): 2.6 min on 16 vCPUs (Intel Xeon).", "r²SCAN single point with electric field gradients on a coarser k-mesh as a check (9 atoms, 648 k-points, spin-polarised): 79 s on 16 vCPUs (Intel Xeon).", "r²SCAN single point (9 atoms, 405 k-points, spin-polarised): 90 s on 16 vCPUs (AMD EPYC).", "Together these used 87 vCPU-minutes."]}}